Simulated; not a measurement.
{"formula": "C14H16MnN2O6", "space_group": "P2_1/c", "property": "one free layer's structure and bands, and the energy to peel it off the crystal", "method": {"name": "r²SCAN+rVV10, with HSE06 for the gap that is marked so", "program": "dft", "known_error": "Layers with moments or a Hubbard U are all but untested against measurement, and in our tests of r²SCAN+rVV10 on others its exfoliation energies lay within the wide scatter of measurements for three crystals and 35% under the one measurement for a fourth, the gaps of 11 monolayers were on average a fifth narrower than tunnelling spectra give on a substrate (which itself narrows them), and the ionisation energies of three dichalcogenides were within 0.15 eV of the usual values on a substrate, so that with the narrow gaps their affinities came out 0.4 to 0.6 eV too large, while wide-gap BN's ionisation energy was 1.5 eV too small. Those tests were all without HSE06."}, "notes": ["The layer's values leave out spin–orbit coupling.", "The free layer keeps the order of spins that it has within the crystal, and no other was tried.", "The shortest contact between the crystal's layers is H–H.", "The layer was relaxed with about 14 Å of vacuum between its images, keeping its symmetry, and wasn't tested for distortions or unstable vibrations. Its cell is converged to about 0.3% by its stress, with any steps made between relaxations in fixed cells.", "The space group and the ground state are the bulk crystal's, as are the sizes of the errors in the later notes, though their warnings about the method hold for the layer too.", "The remaining notes are on the crystal's structure and ground state.", "Without a U, the gap in r²SCAN+rVV10 of a compound with moments on an open d shell can be several times too narrow.", "r²SCAN+rVV10 can choose the wrong magnetic order, or give one to a crystal that really has none."], "caution": "Some of these results are doubtful; see the notes after them.", "values": {"exfoliation_energy_meV_per_Å2": 17.6, "exfoliation_energy_meV_per_atom": 16, "layer_band_gap_eV": 1.65, "layer_gap_is_direct": true, "layer_valence_top_at": "Γ", "layer_conduction_bottom_at": "Γ", "layer_band_gap_hse06_eV": 3.28, "layer_ionisation_energy_eV": 3.47, "layer_electron_affinity_eV": 1.82, "layer_magnetic_order": "ferromagnetic", "layer_net_moment_μB_per_formula_unit": 5.0, "layer_thickness_between_outermost_nuclei_Å": 11.33, "layer_strain_when_freed_percent": {"least": -0.3, "greatest": 0.0}, "layer_spacing_in_the_crystal_Å": 9.66, "shortest_contact_between_layers_Å": 2.33}, "structure": {"free_layer": {"layer_group_in_its_standard_setting": "p2_1/b11", "cell": {"a": 6.995, "b": 10.1, "gamma": 90.0}, "columns": ["element", "x", "y", "height_Å", "moment_within_its_sphere_μB"], "atoms": [["N", 0.0341, 0.3393, -1.538, 0.01], ["N", 0.5341, 0.1607, -1.538, 0.01], ["N", 0.4659, 0.8393, 1.538, 0.01], ["N", 0.9659, 0.6607, 1.538, 0.01], ["H", 0.3454, 0.2982, -5.664, 0.0], ["H", 0.8454, 0.2018, -5.664, 0.0], ["H", 0.496, 0.1581, -5.648, 0.0], ["H", 0.996, 0.3419, -5.648, 0.0], ["H", 0.2574, 0.143, -5.121, 0.0], ["H", 0.7574, 0.357, -5.121, 0.0], ["H", 0.4403, 0.4537, -3.912, 0.0], ["H", 0.9403, 0.0463, -3.912, 0.0], ["H", 0.4508, 0.0365, -3.054, 0.0], ["H", 0.9508, 0.4635, -3.054, 0.0], ["H", 0.2424, 0.6248, -1.799, 0.0], ["H", 0.7424, 0.8752, -1.799, 0.0], ["H", 0.0678, 0.7242, -1.705, 0.0], ["H", 0.5678, 0.7758, -1.705, 0.0], ["H", 0.1285, 0.2022, -0.158, 0.0], ["H", 0.6285, 0.2978, -0.158, 0.0], ["H", 0.3715, 0.7022, 0.158, 0.0], ["H", 0.8715, 0.7978, 0.158, 0.0], ["H", 0.4322, 0.2242, 1.705, 0.0], ["H", 0.9322, 0.2758, 1.705, 0.0], ["H", 0.2576, 0.1248, 1.799, 0.0], ["H", 0.7576, 0.3752, 1.799, 0.0], ["H", 0.0492, 0.5365, 3.054, 0.0], ["H", 0.5492, 0.9635, 3.054, 0.0], ["H", 0.0597, 0.9537, 3.912, 0.0], ["H", 0.5597, 0.5463, 3.912, 0.0], ["H", 0.2426, 0.643, 5.121, 0.0], ["H", 0.7426, 0.857, 5.121, 0.0], ["H", 0.004, 0.6581, 5.648, 0.0], ["H", 0.504, 0.8419, 5.648, 0.0], ["H", 0.1546, 0.7982, 5.664, 0.0], ["H", 0.6546, 0.7018, 5.664, 0.0], ["Mn", 0.0, 0.5, 0.0, 4.21], ["Mn", 0.5, 0.0, 0.0, 4.21], ["C", 0.3813, 0.2087, -5.11, 0.0], ["C", 0.8813, 0.2913, -5.11, 0.0], ["C", 0.4413, 0.2407, -3.708, 0.0], ["C", 0.9413, 0.2593, -3.708, 0.0], ["C", 0.4696, 0.3697, -3.267, 0.0], ["C", 0.9696, 0.1303, -3.267, 0.0], ["C", 0.4739, 0.1396, -2.79, 0.0], ["C", 0.9739, 0.3604, -2.79, 0.0], ["C", 0.0416, 0.1073, -1.992, 0.0], ["C", 0.5416, 0.3927, -1.992, 0.0], ["C", 0.0868, 0.9695, -1.528, 0.01], ["C", 0.5868, 0.5305, -1.528, 0.01], ["C", 0.0729, 0.2155, -1.16, 0.0], ["C", 0.5729, 0.2845, -1.16, 0.0], ["C", 0.4271, 0.7155, 1.16, 0.0], ["C", 0.9271, 0.7845, 1.16, 0.0], ["C", 0.4132, 0.4695, 1.528, 0.01], ["C", 0.9132, 0.0305, 1.528, 0.01], ["C", 0.4584, 0.6073, 1.992, 0.0], ["C", 0.9584, 0.8927, 1.992, 0.0], ["C", 0.0261, 0.6396, 2.79, 0.0], ["C", 0.5261, 0.8604, 2.79, 0.0], ["C", 0.0304, 0.8697, 3.267, 0.0], ["C", 0.5304, 0.6303, 3.267, 0.0], ["C", 0.0587, 0.7407, 3.708, 0.0], ["C", 0.5587, 0.7593, 3.708, 0.0], ["C", 0.1187, 0.7087, 5.11, 0.0], ["C", 0.6187, 0.7913, 5.11, 0.0], ["O", 0.4926, 0.6234, -2.053, 0.01], ["O", 0.9926, 0.8766, -2.053, 0.01], ["O", 0.1071, 0.6308, -1.552, 0.01], ["O", 0.6071, 0.8692, -1.552, 0.01], ["O", 0.2151, 0.9546, -0.66, 0.02], ["O", 0.7151, 0.5454, -0.66, 0.02], ["O", 0.2849, 0.4546, 0.66, 0.02], ["O", 0.7849, 0.0454, 0.66, 0.02], ["O", 0.3929, 0.1308, 1.552, 0.01], ["O", 0.8929, 0.3692, 1.552, 0.01], ["O", 0.0074, 0.1234, 2.053, 0.01], ["O", 0.5074, 0.3766, 2.053, 0.01]], "relaxed_in": "r²SCAN+rVV10"}, "bulk_crystal": {"cell": {"a": 9.916, "b": 10.128, "c": 6.993, "beta": 103.08}, "sites": [["N", "4e", 0.1586, 0.1596, 0.0854], ["H", "4e", 0.0162, 0.2038, 0.6355], ["H", "4e", 0.1754, 0.7252, 0.6237], ["H", "4e", 0.1856, 0.6246, 0.8], ["H", "4e", 0.3149, 0.0363, 0.0483], ["H", "4e", 0.4047, 0.0485, 0.5691], ["H", "4e", 0.412, 0.6663, 0.3187], ["H", "4e", 0.4181, 0.7046, 0.9881], ["H", "4e", 0.4731, 0.6357, 0.5717], ["Mn", "2a", 0, 0, 0], ["C", "4e", 0.1197, 0.217, 0.6124], ["C", "4e", 0.1566, 0.5278, 0.1362], ["C", "4e", 0.2055, 0.1091, 0.6076], ["C", "4e", 0.2879, 0.1389, 0.0646], ["C", "4e", 0.3373, 0.1319, 0.5767], ["C", "4e", 0.3831, 0.2395, 0.0616], ["C", "4e", 0.4728, 0.7079, 0.4556], ["O", "4e", 0.0671, 0.5433, 0.2359], ["O", "4e", 0.1629, 0.6313, 0.6565], ["O", "4e", 0.2101, 0.6209, 0.0581]], "relaxed_in": "r²SCAN+rVV10", "starting_structure": "a measured one from the Crystallography Open Database"}}, "ground_state": {"method": "r²SCAN+rVV10", "program": "dft", "energy_above_hull_meV_per_atom": 142, "magnetic_order": "ferromagnetic", "kind_of_order_is_decided_in_this_method": false}, "notes_on_the_results": {"notes": ["Where the edges lie is less sure than the gap, since other valleys may come close.", "In HSE06, by the DFT code, at the same positions and without spin–orbit coupling, the layer's gap is 3.28 eV. The crystal's gap in HSE06 is 3.29 eV.", "The remaining notes are on the crystal's structure and ground state.", "The magnetic order is undecided, since the lowest states are too close to rank with confidence."]}, "run_times": {"this_property": ["r²SCAN+rVV10 single point, 8 runs (78 atoms, spin-polarised): from 14 s (36 k-points) to 30 s (12 k-points, cell with vacuum) on 16 vCPUs, summing to 2.8 min.", "r²SCAN+rVV10 relaxation in a fixed cell, 5 runs (78 atoms, spin-polarised): from 43 s (36 k-points, 10 steps) to 3.5 min (12 k-points, cell with vacuum, 10 steps) on 16 vCPUs, summing to 10 min.", "r²SCAN+rVV10 single point with band energies, 2 runs (78 atoms, 12 k-points, spin-polarised, cell with vacuum): 64 s (bands at 20 k-points) and 94 s (bands at 40 k-points) on 16 vCPUs (AMD EPYC).", "HSE06 single point with band energies, 2 runs (78 atoms, spin-polarised): 2.3 min (4 k-points, bands at 2 k-points, cell with vacuum) and 2.3 min (12 k-points, bands at 1 k-point) on 32 vCPUs (Intel Xeon).", "Together these used 6.6 vCPU-hours."]}}